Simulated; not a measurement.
{"material": "amorphous SiO₂/largely crystalline HfO₂ with an oxide layer of 50% Al and 50% Po", "family": "dipole layers between amorphous silica and largely crystalline hafnia", "design": {"dopant": "Al", "codopant": "Po", "share": 50}, "added_cations_1e14_per_cm2": {"Al": 3.63, "Po": 3.63}, "method": "Learned potentials made this structure. NEP89 quenched the two films, and PET-MAD relaxed them, and then, with every mass set to 25 u, melted the middle of the stack at 5000 K, held it at 3200 K for 4.5 ps, cooled it to 1400 K in 9 ps and then to 100 K, and relaxed it. r²SCAN at 500 eV (PAW, Γ point, dipole correction) then relaxed it for up to 12 steps, towards 0.12 eV/Å. Atoms tagged 0 stayed where the potentials put them, and those tagged 2 moved as one body. The undoped stacks' and crystalline oxides' values were calculated beforehand in the DFT code, with the same PAW files. A threshold shift is the vacuum step of a blank, which is the same stack with a layer of HfO₂, less this stack's.", "check_against_measurements": "This method missed its check: for six elements, differences between mean shifts were 0.32 V off, where 0.25 was allowed and predicting no change gives 0.44. That supports a large change's direction, and not its size. The other quantities are unchecked. Measured with Al alone, in other stacks: +40 mV for each 10¹⁴/cm² (Suarez-Segovia et al., IEEE Electron Device Letters), and +0.12 V for 0.56 nm of its oxide (Zheng et al., IEEE Transactions on Electron Devices, 2022). No measured shift was compared for Po.", "limits": "There is no silicon channel, gate metal or fixed charge, and the layer was put at the interface by hand. The potentials have no explicit long-range electrostatics. PET-MAD's energies favour large dipoles more than r²SCAN's do, so it probably exaggerates differences between layers. The slab's free faces can set its gap. The melt's height is fixed by an assumed volume for each oxide, which the added thickness mostly repeats.", "note": "This is one small glass. Its step scatters from glass to glass by 0.6 to 1.2 V, depending on the layer, so only the mean of many is a prediction. A state's shares are as the DFT code divides it among the atoms, and another division would give other shares.", "zero_of_the_shifts": "The blank only adds HfO₂ to HfO₂, which should shift nothing, yet its vacuum step lies 0.26 ± 0.05 V from that of the stack with no layer, for an unknown cause. So the zero of these shifts is unsure by about that much, and those from the blank were mostly more negative than the measured ones.", "threshold_shift_of_all_cells_V": {"mean": -0.625, "standard_error": 0.078, "cells": 123, "mean_from_the_stack_with_no_layer": -0.358}, "r2SCAN": {"vacuum_step_hafnia_less_silica_eV": -1.505, "slab_gap_eV": 3.154, "highest_filled_state_shares": {"O": 0.96, "Si": 0.0, "Hf": 0.03, "Po": 0.0, "Al": 0.01}, "lowest_empty_state_shares": {"O": 0.49, "Si": 0.01, "Hf": 0.03, "Po": 0.46, "Al": 0.01}, "threshold_shift_V": -0.121, "largest_force_left_eV_per_angstrom": 0.122, "dopants": {"Al": {"effective_coordination_number": 4.49, "oxygen_bond_angstrom": 1.825, "share_of_its_oxygens_on_Si": 0.18, "share_of_its_oxygens_on_Hf": 0.76}, "Po": {"effective_coordination_number": 3.54, "oxygen_bond_angstrom": 2.059, "share_of_its_oxygens_on_Si": 0.46, "share_of_its_oxygens_on_Hf": 0.46}}, "Si_O_Si_bridges": 40, "oxygens_on_one_Si": 16, "O_O_bonds": 0}, "structure_from_the_learned_potentials": {"cell_angstrom": [10.5, 10.5, 29.0], "elements": "O Si O O O O O O O O O O O Si Si Si O O Si Si O O O O Si Si O Si Si O Si O Si O O O O Si O Si Si O O O Si O O O O O Si O O O O O O O Si O Si O Si O O Si Si Si Si O O O O Hf O O O Hf O O O Hf O O Hf O O Hf Hf O O Hf O O O O Hf O O O O Hf Hf O Hf O Hf Hf O Hf O O O Hf O O Hf O O Hf O O O Hf Hf O Hf O O O O Hf Hf O O Hf O O O O O Hf O O O O Po O O O O O Po O O O O O Al Po Al O Al O Al Po", "tags": "1001100011101111001100100000111001101100011111010110100111100001110011001211212221112211222111111221212222212112122211212211211122122112211122211111111111111111111111", "positions_angstrom": [[9.628, 0.225, 14.263], [8.002, 7.991, 5.999], [7.133, 3.147, 7.37], [7.858, 6.616, 9.487], [0.884, 6.625, 10.276], [8.863, 3.274, 5.462], [6.727, 7.056, 5.612], [1.797, 2.548, 8.449], [8.201, 3.427, 11.658], [5.909, 1.989, 11.976], [2.7, 8.188, 9.206], [3.029, 1.208, 6.535], [5.838, 0.727, 16.875], [8.124, 0.293, 13.676], [7.187, 1.465, 16.241], [3.129, 7.033, 13.341], [7.755, 9.486, 5.337], [6.931, 1.698, 5.113], [4.378, 5.228, 11.446], [3.214, 9.747, 11.873], [6.109, 5.636, 7.745], [7.339, 0.576, 7.473], [0.05, 3.169, 10.485], [2.779, 5.827, 8.35], [5.842, 5.8, 6.158], [6.678, 1.872, 8.24], [9.803, 2.257, 7.918], [6.895, 0.259, 5.914], [4.201, 8.76, 9.319], [3.533, 8.573, 12.971], [9.756, 3.853, 11.745], [10.271, 7.116, 8.13], [10.006, 3.238, 6.599], [1.907, 1.343, 15.265], [1.707, 9.333, 11.397], [5.298, 10.439, 5.917], [5.747, 5.382, 10.513], [7.337, 2.077, 11.357], [10.113, 4.796, 7.045], [2.876, 5.554, 6.751], [8.895, 7.682, 8.788], [7.24, 1.899, 9.746], [8.489, 0.634, 16.801], [7.39, 9.352, 13.461], [0.384, 6.672, 11.811], [0.066, 7.018, 20.138], [8.03, 8.326, 7.583], [5.639, 2.748, 18.772], [1.516, 6.285, 6.166], [5.392, 7.672, 9.225], [10.021, 4.159, 14.761], [4.183, 9.732, 8.082], [8.217, 0.905, 12.13], [0.881, 2.665, 5.95], [4.234, 6.1, 6.027], [9.298, 8.895, 9.776], [3.302, 0.762, 12.365], [4.33, 9.563, 10.707], [2.335, 6.693, 9.608], [3.01, 3.944, 6.557], [10.464, 6.344, 6.706], [6.355, 4.455, 5.342], [4.367, 0.51, 7.12], [10.363, 3.549, 13.267], [0.419, 0.663, 9.7], [6.262, 6.302, 9.239], [2.219, 2.569, 6.869], [7.271, 3.165, 5.757], [0.372, 2.177, 9.18], [3.344, 6.212, 10.733], [9.401, 7.14, 5.7], [5.075, 1.674, 8.023], [7.241, 10.325, 19.312], [9.147, 10.038, 23.459], [4.105, 7.445, 20.286], [0.561, 0.713, 17.896], [5.647, 8.574, 22.066], [9.337, 6.311, 16.536], [2.147, 0.797, 21.879], [2.148, 3.322, 22.068], [7.398, 0.831, 23.835], [7.557, 8.452, 18.689], [0.408, 1.492, 20.318], [0.207, 4.372, 20.348], [7.396, 7.456, 22.356], [3.895, 6.082, 23.827], [1.792, 9.174, 19.32], [2.001, 0.835, 19.318], [2.148, 10.039, 23.461], [3.898, 8.89, 23.887], [9.145, 0.792, 21.876], [5.483, 6.836, 16.74], [7.539, 2.084, 20.262], [7.171, 1.226, 14.61], [3.543, 7.416, 17.404], [7.106, 7.316, 20.185], [5.806, 1.041, 19.73], [3.897, 0.832, 23.831], [2.147, 8.572, 22.068], [9.161, 7.757, 15.079], [5.648, 6.048, 21.874], [2.082, 4.599, 20.177], [3.897, 2.207, 22.36], [9.147, 3.317, 22.071], [5.647, 4.791, 23.456], [7.394, 3.642, 23.886], [3.896, 7.458, 22.358], [10.372, 0.994, 16.022], [7.396, 8.89, 23.882], [4.191, 4.01, 18.169], [1.671, 6.51, 12.778], [0.398, 3.639, 23.886], [3.676, 2.456, 16.697], [5.648, 10.04, 23.459], [9.149, 8.569, 22.068], [0.394, 6.08, 23.836], [9.214, 0.888, 19.409], [5.636, 8.537, 17.931], [9.15, 6.041, 21.875], [3.775, 8.743, 18.921], [2.141, 6.046, 21.877], [3.898, 3.641, 23.885], [2.232, 5.0, 18.212], [2.146, 6.266, 16.579], [0.397, 7.452, 22.361], [3.118, 10.332, 17.463], [7.643, 3.65, 18.549], [5.819, 5.42, 18.178], [0.398, 8.888, 23.887], [7.396, 6.083, 23.827], [8.693, 5.054, 14.984], [2.147, 4.79, 23.459], [7.396, 2.204, 22.361], [0.603, 5.223, 15.506], [2.833, 2.723, 19.462], [0.398, 2.204, 22.36], [5.647, 3.324, 22.065], [9.448, 9.234, 18.86], [9.211, 2.555, 18.455], [4.024, 0.129, 19.805], [5.65, 0.798, 21.879], [9.147, 4.789, 23.459], [0.395, 0.829, 23.831], [7.497, 4.839, 20.194], [4.254, 4.825, 20.042], [7.17, 3.014, 16.641], [3.997, 0.498, 15.848], [9.078, 5.289, 18.262], [0.508, 7.32, 17.331], [4.284, 2.491, 14.138], [7.594, 7.174, 17.14], [3.955, 5.022, 16.296], [10.27, 9.907, 11.24], [9.968, 7.942, 12.225], [4.34, 5.975, 12.929], [6.151, 7.154, 14.917], [2.904, 7.041, 14.92], [9.804, 5.461, 11.812], [4.281, 2.208, 12.356], [7.806, 7.371, 13.699], [5.891, 5.767, 20.094], [10.123, 2.867, 15.707], [9.372, 5.525, 20.103], [3.851, 3.73, 11.623], [0.385, 8.215, 18.916], [2.742, 3.33, 15.071]]}, "structure_after_r2SCAN": {"cell_angstrom": [10.5, 10.5, 29.0], "elements": "O Si O O O O O O O O O O O Si Si Si O O Si Si O O O O Si Si O Si Si O Si O Si O O O O Si O Si Si O O O Si O O O O O Si O O O O O O O Si O Si O Si O O Si Si Si Si O O O O Hf O O O Hf O O O Hf O O Hf O O Hf Hf O O Hf O O O O Hf O O O O Hf Hf O Hf O Hf Hf O Hf O O O Hf O O Hf O O Hf O O O Hf Hf O Hf O O O O Hf Hf O O Hf O O O O O Hf O O O O Po O O O O O Po O O O O O Al Po Al O Al O Al Po", "tags": "1001100011101111001100100000111001101100011111010110100111100001110011001211212221112211222111111221212222212112122211212211211122122112211122211111111111111111111111", "positions_angstrom": [[9.747, -0.018, 14.062], [8.002, 7.991, 5.999], [7.133, 3.147, 7.37], [7.87, 6.61, 9.487], [0.895, 6.583, 10.333], [8.863, 3.274, 5.462], [6.727, 7.056, 5.612], [1.797, 2.548, 8.449], [8.303, 3.302, 11.704], [5.992, 1.896, 11.959], [2.709, 8.153, 9.234], [3.029, 1.208, 6.535], [5.975, 0.234, 16.706], [8.211, 0.073, 13.561], [7.291, 1.051, 16.139], [3.224, 7.065, 13.422], [7.755, 9.486, 5.337], [6.931, 1.698, 5.113], [4.45, 5.248, 11.481], [3.228, 9.735, 11.894], [6.109, 5.636, 7.745], [7.339, 0.576, 7.473], [0.111, 3.195, 10.448], [2.779, 5.827, 8.35], [5.842, 5.8, 6.158], [6.678, 1.872, 8.24], [9.803, 2.257, 7.918], [6.895, 0.259, 5.914], [4.206, 8.745, 9.318], [3.526, 8.66, 13.12], [9.859, 3.739, 11.78], [10.271, 7.116, 8.13], [10.006, 3.238, 6.599], [2.03, 0.7, 15.179], [1.749, 9.274, 11.407], [5.298, 10.439, 5.917], [5.786, 5.385, 10.506], [7.414, 1.983, 11.336], [10.113, 4.796, 7.045], [2.876, 5.554, 6.751], [8.895, 7.682, 8.788], [7.284, 1.897, 9.725], [8.612, 0.194, 16.594], [7.511, 9.108, 13.396], [0.46, 6.62, 11.892], [0.212, 6.493, 20.129], [8.03, 8.326, 7.583], [5.763, 2.228, 18.736], [1.516, 6.285, 6.166], [5.404, 7.67, 9.201], [10.22, 3.758, 14.76], [4.183, 9.732, 8.082], [8.26, 0.722, 12.021], [0.881, 2.665, 5.95], [4.234, 6.1, 6.027], [9.308, 8.859, 9.804], [3.302, 0.788, 12.251], [4.352, 9.466, 10.751], [2.34, 6.654, 9.633], [3.01, 3.944, 6.557], [10.464, 6.344, 6.706], [6.355, 4.455, 5.342], [4.367, 0.51, 7.12], [10.494, 3.236, 13.226], [0.397, 0.683, 9.764], [6.275, 6.303, 9.228], [2.219, 2.569, 6.869], [7.271, 3.165, 5.757], [0.378, 2.166, 9.17], [3.334, 6.098, 10.728], [9.401, 7.14, 5.7], [5.075, 1.674, 8.023], [7.396, 9.875, 19.248], [9.316, 9.455, 23.456], [4.41, 6.846, 20.243], [0.726, 0.198, 17.797], [5.816, 7.992, 22.063], [9.5, 5.876, 16.528], [2.316, 0.214, 21.876], [2.317, 2.74, 22.064], [7.567, 0.248, 23.832], [7.735, 7.992, 18.741], [0.599, 0.94, 20.281], [0.338, 3.834, 20.307], [7.565, 6.873, 22.353], [4.065, 5.499, 23.824], [1.97, 8.636, 19.316], [2.159, 0.304, 19.212], [2.317, 9.457, 23.458], [4.067, 8.307, 23.884], [9.314, 0.209, 21.873], [5.737, 6.49, 16.749], [7.698, 1.581, 20.26], [7.274, 0.996, 14.493], [3.792, 6.817, 17.47], [7.278, 6.823, 20.188], [5.957, 0.556, 19.735], [4.067, 0.249, 23.828], [2.317, 7.99, 22.065], [9.296, 7.364, 15.083], [5.817, 5.466, 21.871], [2.215, 4.043, 20.151], [4.066, 1.624, 22.357], [9.316, 2.735, 22.068], [5.816, 4.208, 23.453], [7.563, 3.059, 23.883], [4.065, 6.875, 22.354], [10.515, 0.534, 15.936], [7.565, 8.307, 23.879], [4.309, 3.5, 18.105], [1.768, 6.559, 12.843], [0.568, 3.056, 23.883], [3.698, 1.877, 16.713], [5.817, 9.458, 23.456], [9.318, 7.986, 22.065], [0.564, 5.497, 23.833], [9.37, 0.398, 19.437], [5.825, 8.114, 17.958], [9.32, 5.458, 21.872], [3.946, 8.196, 18.937], [2.311, 5.463, 21.874], [4.067, 3.058, 23.882], [2.384, 4.551, 18.214], [2.329, 5.834, 16.544], [0.566, 6.87, 22.358], [3.302, 9.692, 17.387], [7.778, 3.144, 18.525], [5.9, 4.935, 18.082], [0.567, 8.306, 23.884], [7.566, 5.5, 23.824], [8.876, 4.588, 15.06], [2.316, 4.207, 23.456], [7.565, 1.622, 22.358], [0.821, 4.832, 15.428], [2.956, 2.198, 19.385], [0.567, 1.621, 22.357], [5.816, 2.741, 22.062], [9.627, 8.758, 18.884], [9.333, 2.007, 18.4], [4.19, -0.386, 19.746], [5.819, 0.215, 21.876], [9.316, 4.206, 23.456], [0.564, 0.246, 23.828], [7.6, 4.364, 20.125], [4.392, 4.257, 20.0], [7.275, 2.578, 16.623], [4.103, -0.031, 15.797], [9.231, 4.785, 18.219], [0.672, 6.84, 17.339], [4.409, 2.209, 14.17], [7.784, 6.736, 17.178], [3.859, 4.398, 16.138], [10.318, 9.846, 11.247], [9.987, 7.854, 12.27], [4.47, 6.129, 12.878], [6.344, 6.92, 14.922], [3.093, 6.904, 15.011], [9.956, 5.337, 12.01], [4.384, 2.158, 12.382], [7.95, 7.157, 13.673], [5.941, 5.309, 20.064], [10.44, 2.446, 15.667], [9.515, 5.002, 20.078], [3.994, 3.749, 11.788], [0.543, 7.705, 18.927], [2.784, 2.774, 15.106]]}, "run_times": ["melt and quench of 2 cells with the learned potential PET-MAD, 64 runs (166 atoms): 2,505 to 5,119 s each on 4 vCPUs (AMD EPYC, Intel Xeon).", "r²SCAN relaxation, 127 runs (166 atoms): 404 to 3,787 s each on 16 vCPUs (AMD EPYC, Intel Xeon).", "HSE06 single point, 4 runs (166 atoms): 652 to 1,815 s each on 16 vCPUs (AMD EPYC, Intel Xeon)."]}